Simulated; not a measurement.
{"material": "amorphous BeO on 4H-SiC", "family": "amorphous insulators on GaN and silicon carbide", "design": {"channel": "4H-SiC", "host": "Be", "guest": "Be", "share": 0.4, "nitrogen": 0}, "what": "one periodic stack of amorphous BeO and 4H-SiC(0001), with two interfaces", "formula": "Be71C120H24O83Si120", "method": "Quenched from the melt with the learned potential PET-MAD, and partly relaxed in r²SCAN with the channel's inner planes held. The barriers use this stack's line-up, HSE06 edges for the channel, and dielectric-dependent PBE0 edges for the vibrating glass. The channel is two mirrored halves, whose backs are capped with hydrogen and face each other across a gap.", "check_against_measurements": {"summary": "Barriers for holes were compared with 18 photoemission values from three groups, mostly of simple oxides on GaN. A change of insulator within one group's values was 0.63 eV off, against 1.03 eV for predicting no change, but among the metal oxides alone it was hardly better than predicting no change. Barriers for electrons failed the same check (1.6 eV off, no better than no change), and oxynitrides, the interface's own dipole and the other properties are unchecked.", "properties": {"barrier for holes": {"bar": "missed, with an error in a change of 0.63 eV, where 0.5 was allowed and predicting no change gives 1.03", "least_change_taken_as_resolved": "0.65 eV"}}, "failed": {"barrier for electrons": "an error in a change of 1.63 eV, against a bar of 0.50 and 1.60 for predicting no change"}}, "known_limit": "Against 12 measured cases on GaN and SiC, ten of this method's conduction edges were within about 0.8 eV, as often high as low. MgO's was about 3 eV too low, and that of an oxide of Al and Ti 1.5 eV too high. So a change in the barrier for electrons between insulators was no better than predicting none.", "caveats": ["By our own rule, a cell is partly crystallised if its cations' strongest Bragg peak is over half a perfect crystal's. Glassy ones have 0.15 to 0.4 of it, and some lie between.", "The hybrid's gaps of these glasses can miss those of real films by about 2 eV either way. Silica's is 9.9 eV against a measured 8.9 (Afanas'ev and Stesmans, 2000), and MgO's barriers on GaN are 2.3 eV for holes and 0.1 for electrons, against a measured 1.2 and 2.8 (Supardan and colleagues, 2019)."], "quench_ps": 14.7, "partly_crystallised": false, "strongest_bragg_peak_of_the_cations": 0.148, "barriers_ev": {"electrons": 2.609, "holes": 2.588}, "r2scan_gap_at_one_k_point_ev": 3.046, "largest_force_left_ev_angstrom": 0.057, "structure_from_learned_potential": {"lattice_angstrom": [[9.228, 5.328, 0.0], [-9.228, 5.328, 0.0], [0.0, 0.0, 43.483]], "sites_fractional": [["Si", 0.9988, 0.4997, 0.6298], ["Si", 0.1658, 0.8316, 0.63], ["Si", 0.0018, 0.0085, 0.63], ["Si", 0.178, 0.3444, 0.6318], ["Si", 0.336, 0.6738, 0.6298], ["Si", 0.3326, 0.1647, 0.6316], ["Si", 0.5037, 0.5114, 0.631], ["Si", 0.6638, 0.8394, 0.6287], ["Si", 0.4971, 0.0037, 0.6281], ["Si", 0.6692, 0.3387, 0.6306], ["Si", 0.8323, 0.6755, 0.63], ["Si", 0.8359, 0.1719, 0.6296], ["C", 0.1656, 0.666, 0.6158], ["C", 0.3303, 0.0007, 0.6147], ["C", 0.1706, 0.1729, 0.6167], ["C", 0.3382, 0.5085, 0.6154], ["C", 0.4995, 0.8387, 0.6142], ["C", 0.4998, 0.3377, 0.6183], ["C", 0.6669, 0.673, 0.6149], ["C", 0.8334, 0.0042, 0.6157], ["C", 0.668, 0.171, 0.6158], ["C", 0.8341, 0.5062, 0.6161], ["C", 0.0022, 0.8394, 0.6166], ["C", 0.0044, 0.3361, 0.6162], ["Si", 0.1665, 0.6662, 0.5723], ["Si", 0.3323, 1.0, 0.5719], ["Si", 0.1677, 0.1679, 0.5728], ["Si", 0.3341, 0.5015, 0.5723], ["Si", 0.4997, 0.8337, 0.5716], ["Si", 0.4996, 0.3341, 0.5732], ["Si", 0.6662, 0.6673, 0.572], ["Si", 0.8333, 0.0007, 0.5721], ["Si", 0.667, 0.1675, 0.5722], ["Si", 0.8333, 0.5012, 0.5725], ["Si", 0.0005, 0.8345, 0.5726], ["Si", 0.0012, 0.3338, 0.5725], ["C", 0.1667, 0.5, 0.558], ["C", 0.3333, 0.8333, 0.558], ["C", 0.1667, 1.0, 0.558], ["C", 0.3333, 0.3333, 0.558], ["C", 0.5, 0.6667, 0.558], ["C", 0.5, 0.1667, 0.558], ["C", 0.6667, 0.5, 0.558], ["C", 0.8333, 0.8333, 0.558], ["C", 0.6667, 1.0, 0.558], ["C", 0.8333, 0.3333, 0.558], ["C", 0.0, 0.6667, 0.558], ["C", 0.0, 0.1667, 0.558], ["Si", 0.1667, 0.5, 0.5144], ["Si", 0.3333, 0.8333, 0.5144], ["Si", 0.1667, 1.0, 0.5144], ["Si", 0.3333, 0.3333, 0.5144], ["Si", 0.5, 0.6667, 0.5144], ["Si", 0.5, 0.1667, 0.5144], ["Si", 0.6667, 0.5, 0.5144], ["Si", 0.8333, 0.8333, 0.5144], ["Si", 0.6667, 1.0, 0.5144], ["Si", 0.8333, 0.3333, 0.5144], ["Si", 0.0, 0.6667, 0.5144], ["Si", 0.0, 0.1667, 0.5144], ["C", 0.1667, 0.6667, 0.4999], ["C", 0.3333, 0.0, 0.4999], ["C", 0.1667, 0.1667, 0.4999], ["C", 0.3333, 0.5, 0.4999], ["C", 0.5, 0.8333, 0.4999], ["C", 0.5, 0.3333, 0.4999], ["C", 0.6667, 0.6667, 0.4999], ["C", 0.8333, 0.0, 0.4999], ["C", 0.6667, 0.1667, 0.4999], ["C", 0.8333, 0.5, 0.4999], ["C", 0.0, 0.8333, 0.4999], ["C", 0.0, 0.3333, 0.4999], ["Si", 0.1667, 0.6667, 0.4565], ["Si", 0.3333, 0.0, 0.4565], ["Si", 0.1667, 0.1667, 0.4565], ["Si", 0.3333, 0.5, 0.4565], ["Si", 0.5, 0.8333, 0.4565], ["Si", 0.5, 0.3333, 0.4565], ["Si", 0.6667, 0.6667, 0.4565], ["Si", 0.8333, 0.0, 0.4565], ["Si", 0.6667, 0.1667, 0.4565], ["Si", 0.8333, 0.5, 0.4565], ["Si", 0.0, 0.8333, 0.4565], ["Si", 0.0, 0.3333, 0.4565], ["C", 1.0, 0.5, 0.4422], ["C", 0.1667, 0.8333, 0.4422], ["C", 0.0, 0.0, 0.4422], ["C", 0.1667, 0.3333, 0.4422], ["C", 0.3333, 0.6667, 0.4422], ["C", 0.3333, 0.1667, 0.4422], ["C", 0.5, 0.5, 0.4422], ["C", 0.6667, 0.8333, 0.4422], ["C", 0.5, 1.0, 0.4422], ["C", 0.6667, 0.3333, 0.4422], ["C", 0.8333, 0.6667, 0.4422], ["C", 0.8333, 0.1667, 0.4422], ["Si", 1.0, 0.5, 0.3986], ["Si", 0.1667, 0.8333, 0.3986], ["Si", 0.0, 0.0, 0.3986], ["Si", 0.1667, 0.3333, 0.3986], ["Si", 0.3333, 0.6667, 0.3986], ["Si", 0.3333, 0.1667, 0.3986], ["Si", 0.5, 0.5, 0.3986], ["Si", 0.6667, 0.8333, 0.3986], ["Si", 0.5, 1.0, 0.3986], ["Si", 0.6667, 0.3333, 0.3986], ["Si", 0.8333, 0.6667, 0.3986], ["Si", 0.8333, 0.1667, 0.3986], ["C", 0.1667, 0.6667, 0.3841], ["C", 0.3333, 0.0, 0.3841], ["C", 0.1667, 0.1667, 0.3841], ["C", 0.3333, 0.5, 0.3841], ["C", 0.5, 0.8333, 0.3841], ["C", 0.5, 0.3333, 0.3841], ["C", 0.6667, 0.6667, 0.3841], ["C", 0.8333, 0.0, 0.3841], ["C", 0.6667, 0.1667, 0.3841], ["C", 0.8333, 0.5, 0.3841], ["C", 0.0, 0.8333, 0.3841], ["C", 0.0, 0.3333, 0.3841], ["H", 0.1667, 0.6667, 0.3595], ["H", 0.3333, 0.0, 0.3595], ["H", 0.1667, 0.1667, 0.3595], ["H", 0.3333, 0.5, 0.3595], ["H", 0.5, 0.8333, 0.3595], ["H", 0.5, 0.3333, 0.3595], ["H", 0.6667, 0.6667, 0.3595], ["H", 0.8333, 0.0, 0.3595], ["H", 0.6667, 0.1667, 0.3595], ["H", 0.8333, 0.5, 0.3595], ["H", 0.0, 0.8333, 0.3595], ["H", 0.0, 0.3333, 0.3595], ["Si", 0.0045, 0.5011, 0.0009], ["Si", 0.1665, 0.8315, 0.0028], ["Si", 0.9999, 0.9943, 0.9985], ["Si", 0.17, 0.3379, 0.0], ["Si", 0.3332, 0.6689, 0.0016], ["Si", 0.3312, 0.1608, 0.9971], ["Si", 0.4989, 0.5034, 1.0], ["Si", 0.6634, 0.836, 0.9998], ["Si", 0.4971, 0.9964, 0.0002], ["Si", 0.6693, 0.3346, 0.9991], ["Si", 0.8353, 0.6663, 0.0009], ["Si", 0.841, 0.1721, 0.9985], ["C", 0.1671, 0.6665, 0.0161], ["C", 0.3337, 0.0007, 0.0148], ["C", 0.1673, 0.1668, 0.0121], ["C", 0.3333, 0.5018, 0.0153], ["C", 0.4996, 0.8335, 0.0157], ["C", 0.498, 0.3318, 0.0125], ["C", 0.6679, 0.669, 0.0136], ["C", 0.8348, 0.0012, 0.0126], ["C", 0.6685, 0.165, 0.0127], ["C", 0.8359, 0.5, 0.0145], ["C", 0.0004, 0.8319, 0.0158], ["C", 0.003, 0.3346, 0.015], ["Si", 0.1665, 0.6664, 0.0588], ["Si", 0.3337, 0.0009, 0.0581], ["Si", 0.1671, 0.1667, 0.057], ["Si", 0.3331, 0.5001, 0.0583], ["Si", 0.5, 0.8334, 0.0585], ["Si", 0.499, 0.3324, 0.0569], ["Si", 0.6668, 0.6672, 0.0576], ["Si", 0.8337, 0.0004, 0.0571], ["Si", 0.6672, 0.1662, 0.0571], ["Si", 0.8339, 0.5, 0.0579], ["Si", 0.9999, 0.8332, 0.0585], ["Si", 0.0004, 0.3333, 0.0581], ["C", 0.1667, 0.5, 0.0723], ["C", 0.3333, 0.8333, 0.0723], ["C", 0.1667, 1.0, 0.0723], ["C", 0.3333, 0.3333, 0.0723], ["C", 0.5, 0.6667, 0.0723], ["C", 0.5, 0.1667, 0.0723], ["C", 0.6667, 0.5, 0.0723], ["C", 0.8333, 0.8333, 0.0723], ["C", 0.6667, 1.0, 0.0723], ["C", 0.8333, 0.3333, 0.0723], ["C", 0.0, 0.6667, 0.0723], ["C", 0.0, 0.1667, 0.0723], ["Si", 0.1667, 0.5, 0.1158], ["Si", 0.3333, 0.8333, 0.1158], ["Si", 0.1667, 1.0, 0.1158], ["Si", 0.3333, 0.3333, 0.1158], ["Si", 0.5, 0.6667, 0.1158], ["Si", 0.5, 0.1667, 0.1158], ["Si", 0.6667, 0.5, 0.1158], ["Si", 0.8333, 0.8333, 0.1158], ["Si", 0.6667, 1.0, 0.1158], ["Si", 0.8333, 0.3333, 0.1158], ["Si", 0.0, 0.6667, 0.1158], ["Si", 0.0, 0.1667, 0.1158], ["C", 0.1667, 0.6667, 0.1303], ["C", 0.3333, 0.0, 0.1303], ["C", 0.1667, 0.1667, 0.1303], ["C", 0.3333, 0.5, 0.1303], ["C", 0.5, 0.8333, 0.1303], ["C", 0.5, 0.3333, 0.1303], ["C", 0.6667, 0.6667, 0.1303], ["C", 0.8333, 0.0, 0.1303], ["C", 0.6667, 0.1667, 0.1303], ["C", 0.8333, 0.5, 0.1303], ["C", 0.0, 0.8333, 0.1303], ["C", 0.0, 0.3333, 0.1303], ["Si", 0.1667, 0.6667, 0.1737], ["Si", 0.3333, 0.0, 0.1737], ["Si", 0.1667, 0.1667, 0.1737], ["Si", 0.3333, 0.5, 0.1737], ["Si", 0.5, 0.8333, 0.1737], ["Si", 0.5, 0.3333, 0.1737], ["Si", 0.6667, 0.6667, 0.1737], ["Si", 0.8333, 0.0, 0.1737], ["Si", 0.6667, 0.1667, 0.1737], ["Si", 0.8333, 0.5, 0.1737], ["Si", 0.0, 0.8333, 0.1737], ["Si", 0.0, 0.3333, 0.1737], ["C", 1.0, 0.5, 0.1881], ["C", 0.1667, 0.8333, 0.1881], ["C", 0.0, 0.0, 0.1881], ["C", 0.1667, 0.3333, 0.1881], ["C", 0.3333, 0.6667, 0.1881], ["C", 0.3333, 0.1667, 0.1881], ["C", 0.5, 0.5, 0.1881], ["C", 0.6667, 0.8333, 0.1881], ["C", 0.5, 1.0, 0.1881], ["C", 0.6667, 0.3333, 0.1881], ["C", 0.8333, 0.6667, 0.1881], ["C", 0.8333, 0.1667, 0.1881], ["Si", 1.0, 0.5, 0.2316], ["Si", 0.1667, 0.8333, 0.2316], ["Si", 0.0, 0.0, 0.2316], ["Si", 0.1667, 0.3333, 0.2316], ["Si", 0.3333, 0.6667, 0.2316], ["Si", 0.3333, 0.1667, 0.2316], ["Si", 0.5, 0.5, 0.2316], ["Si", 0.6667, 0.8333, 0.2316], ["Si", 0.5, 1.0, 0.2316], ["Si", 0.6667, 0.3333, 0.2316], ["Si", 0.8333, 0.6667, 0.2316], ["Si", 0.8333, 0.1667, 0.2316], ["C", 0.1667, 0.6667, 0.2461], ["C", 0.3333, 0.0, 0.2461], ["C", 0.1667, 0.1667, 0.2461], ["C", 0.3333, 0.5, 0.2461], ["C", 0.5, 0.8333, 0.2461], ["C", 0.5, 0.3333, 0.2461], ["C", 0.6667, 0.6667, 0.2461], ["C", 0.8333, 0.0, 0.2461], ["C", 0.6667, 0.1667, 0.2461], ["C", 0.8333, 0.5, 0.2461], ["C", 0.0, 0.8333, 0.2461], ["C", 0.0, 0.3333, 0.2461], ["H", 0.1667, 0.6667, 0.2707], ["H", 0.3333, 0.0, 0.2707], ["H", 0.1667, 0.1667, 0.2707], ["H", 0.3333, 0.5, 0.2707], ["H", 0.5, 0.8333, 0.2707], ["H", 0.5, 0.3333, 0.2707], ["H", 0.6667, 0.6667, 0.2707], ["H", 0.8333, 0.0, 0.2707], ["H", 0.6667, 0.1667, 0.2707], ["H", 0.8333, 0.5, 0.2707], ["H", 0.0, 0.8333, 0.2707], ["H", 0.0, 0.3333, 0.2707], ["O", 0.9793, 0.316, 0.9111], ["Be", 0.6127, 0.9399, 0.8903], ["Be", 0.6496, 0.3515, 0.9306], ["O", 0.6137, 0.9956, 0.8144], ["O", 0.5939, 0.2209, 0.9094], ["O", 0.161, 0.6247, 0.7166], ["Be", 0.1211, 0.3539, 0.7798], ["Be", 0.1563, 0.5836, 0.787], ["O", 0.8714, 0.4807, 0.8244], ["O", 0.1421, 0.0488, 0.8364], ["Be", 0.7725, 0.8134, 0.8571], ["O", 0.9297, 0.9119, 0.8697], ["O", 0.0368, 0.5067, 0.9632], ["Be", 0.4329, 0.6183, 0.7523], ["Be", 0.5071, 0.3871, 0.7457], ["Be", 0.2474, 0.5739, 0.8666], ["Be", 0.7475, 0.2225, 0.7461], ["Be", 0.0379, 0.5067, 0.8295], ["Be", 0.7231, 0.5298, 0.8817], ["O", 0.1738, 0.8762, 0.7699], ["Be", 0.6597, 0.6486, 0.8249], ["O", 0.7634, 0.779, 0.9189], ["O", 0.805, 0.2853, 0.8662], ["O", 0.7487, 0.023, 0.9132], ["Be", 0.6719, 0.1877, 0.8844], ["Be", 0.8377, 0.3303, 0.6825], ["O", 0.4868, 0.3285, 0.7808], ["Be", 0.3299, 0.9772, 0.9486], ["Be", 0.9098, 0.8452, 0.902], ["O", 0.5443, 0.5445, 0.7531], ["O", 0.6263, 0.8346, 0.8646], ["O", 0.6451, 0.839, 0.667], ["O", 0.3183, 0.1242, 0.9588], ["O", 0.4848, 0.5158, 0.9632], ["Be", 0.3166, 0.9721, 0.6797], ["O", 0.7489, 0.8262, 0.8203], ["Be", 0.3157, 0.7932, 0.9014], ["Be", 0.9023, 0.0912, 0.6849], ["O", 0.3781, 0.5498, 0.8706], ["Be", 0.3491, 0.319, 0.8], ["O", 0.5503, 0.4181, 0.8692], ["Be", 0.4117, 0.954, 0.7331], ["Be", 0.9261, 0.4192, 0.8842], ["O", 0.322, 0.948, 0.9127], ["Be", 0.268, 0.0194, 0.8466], ["Be", 0.7545, 0.3298, 0.8378], ["O", 0.5031, 0.3004, 0.7172], ["O", 0.8826, 0.2061, 0.9613], ["Be", 0.0496, 0.3158, 0.8773], ["Be", 0.453, 0.0821, 0.8934], ["O", 0.5582, 0.0359, 0.8722], ["Be", 0.0892, 0.2113, 0.7295], ["Be", 0.1724, 0.6581, 0.9498], ["O", 0.3506, 0.3029, 0.835], ["O", 0.1519, 0.0659, 0.9028], ["Be", 0.3194, 0.9419, 0.7878], ["Be", 0.8551, 0.168, 0.9264], ["O", 0.3282, 0.1283, 0.6686], ["Be", 0.5957, 0.9024, 0.7373], ["Be", 0.0677, 0.7418, 0.7914], ["Be", 0.6423, 0.3164, 0.7023], ["O", 0.8376, 0.8359, 0.7634], ["Be", 0.0356, 0.8837, 0.8433], ["O", 0.9864, 0.4869, 0.6676], ["O", 0.4502, 0.9896, 0.7672], ["Be", 0.1616, 0.9223, 0.7365], ["Be", 0.026, 0.614, 0.7355], ["O", 0.5131, 0.5432, 0.669], ["O", 0.8143, 0.6966, 0.6666], ["Be", 0.202, 0.5025, 0.7356], ["O", 0.3497, 0.9593, 0.8234], ["O", 0.4989, 0.5527, 0.8165], ["O", 0.3238, 0.7445, 0.8656], ["O", 0.7318, 0.5986, 0.7984], ["O", 0.9929, 0.0302, 0.6672], ["O", 0.1802, 0.3593, 0.9615], ["Be", 0.5974, 0.0109, 0.7798], ["O", 0.2758, 0.576, 0.7681], ["Be", 0.7293, 0.6397, 0.9372], ["O", 0.0251, 0.8926, 0.7168], ["O", 0.8487, 0.6772, 0.9631], ["O", 0.9386, 0.0713, 0.7182], ["Be", 0.4663, 0.2705, 0.8509], ["O", 0.8838, 0.5351, 0.8909], ["Be", 0.3231, 0.6842, 0.7046], ["O", 0.4746, 0.8078, 0.9115], ["O", 0.1643, 0.6656, 0.9146], ["O", 0.8457, 0.1833, 0.6681], ["Be", 0.5704, 0.5166, 0.788], ["O", 0.6899, 0.3362, 0.6676], ["O", 0.9377, 0.6262, 0.7101], ["O", 0.3519, 0.3367, 0.9192], ["O", 0.0917, 0.341, 0.7435], ["O", 0.466, 0.9675, 0.9627], ["O", 0.3832, 0.1292, 0.8688], ["O", 0.1723, 0.8202, 0.6678], ["Be", 0.6541, 0.8925, 0.8292], ["O", 0.1897, 0.273, 0.7948], ["Be", 0.4969, 0.4128, 0.9023], ["Be", 0.4641, 0.7204, 0.8767], ["O", 0.9697, 0.7756, 0.8145], ["Be", 0.6049, 0.2878, 0.7924], ["Be", 0.672, 0.704, 0.6812], ["Be", 0.3441, 0.1767, 0.7062], ["Be", 0.0216, 0.6622, 0.9044], ["Be", 0.5245, 0.0489, 0.8351], ["O", 0.6834, 0.3438, 0.963], ["Be", 0.8863, 0.7327, 0.702], ["Be", 0.0685, 0.0411, 0.7006], ["O", 0.4617, 0.8569, 0.7141], ["Be", 0.0775, 0.0773, 0.8717], ["O", 0.7467, 0.7536, 0.7136], ["O", 0.6528, 0.4967, 0.9184], ["O", 0.5661, 0.7749, 0.7562], ["Be", 0.1727, 0.2108, 0.8307], ["O", 0.635, 0.8454, 0.9625], ["Be", 0.6804, 0.7249, 0.7482], ["Be", 0.433, 0.4678, 0.8476], ["O", 0.3567, 0.698, 0.6675], ["O", 0.0372, 0.4164, 0.7992], ["Be", 0.246, 0.799, 0.8421], ["Be", 0.7257, 0.8879, 0.932], ["Be", 0.0314, 0.3623, 0.9476], ["O", 0.6929, 0.0583, 0.7498], ["O", 0.5908, 0.2405, 0.8272], ["Be", 0.0073, 0.8252, 0.9513], ["O", 0.7695, 0.3007, 0.7154], ["Be", 0.5018, 0.858, 0.6782], ["O", 0.7572, 0.6497, 0.8553], ["O", 0.3527, 0.5577, 0.7162], ["O", 0.215, 0.3708, 0.6683], ["O", 0.311, 0.9965, 0.7163], ["Be", 0.17, 0.9269, 0.898], ["O", 0.007, 0.5939, 0.7699], ["O", 0.9982, 0.9635, 0.9621], ["Be", 0.8414, 0.7901, 0.7955], ["O", 0.7439, 0.3107, 0.7754], ["Be", 0.356, 0.4873, 0.6849], ["O", 0.4752, 0.985, 0.6656], ["Be", 0.3406, 0.4188, 0.9467], ["Be", 0.8412, 0.6152, 0.8253], ["Be", 0.8884, 0.9037, 0.7322], ["O", 0.1554, 0.6769, 0.8164], ["Be", 0.2624, 0.172, 0.9253], ["O", 0.1623, 0.8221, 0.9643], ["Be", 0.8978, 0.4386, 0.7876], ["Be", 0.0592, 0.6319, 0.6886], ["O", 0.3283, 0.6861, 0.9638], ["O", 0.0179, 0.8012, 0.9154], ["Be", 0.4768, 0.8234, 0.9483], ["O", 0.2032, 0.1745, 0.7168], ["O", 0.0836, 0.2183, 0.8604], ["O", 0.0802, 0.4688, 0.8628], ["O", 0.1525, 0.8562, 0.8631]]}, "structure_after_r2scan": {"lattice_angstrom": [[9.228, 5.328, 0.0], [-9.228, 5.328, 0.0], [0.0, 0.0, 43.483]], "sites_fractional": [["Si", 0.9977, 0.4974, 0.6299], ["Si", 0.1644, 0.8292, 0.63], ["Si", 0.0009, 0.006, 0.6299], ["Si", 0.1767, 0.3416, 0.6318], ["Si", 0.3347, 0.6711, 0.6298], ["Si", 0.3316, 0.1622, 0.6315], ["Si", 0.5025, 0.5083, 0.631], ["Si", 0.6632, 0.8372, 0.6289], ["Si", 0.4965, 0.0015, 0.6283], ["Si", 0.6683, 0.3363, 0.6306], ["Si", 0.8313, 0.673, 0.63], ["Si", 0.8354, 0.1698, 0.6296], ["C", 0.1647, 0.6641, 0.6159], ["C", 0.3299, 0.9988, 0.6148], ["C", 0.1696, 0.1705, 0.6167], ["C", 0.3372, 0.5063, 0.6154], ["C", 0.4989, 0.8367, 0.6144], ["C", 0.499, 0.3354, 0.6184], ["C", 0.6661, 0.671, 0.615], ["C", 0.8325, 0.0021, 0.6157], ["C", 0.6671, 0.1689, 0.6159], ["C", 0.8332, 0.5042, 0.6161], ["C", 0.0011, 0.8373, 0.6165], ["C", 0.0035, 0.3342, 0.6162], ["Si", 0.1663, 0.6658, 0.5724], ["Si", 0.3322, 0.9995, 0.572], ["Si", 0.1676, 0.1675, 0.5729], ["Si", 0.334, 0.5012, 0.5724], ["Si", 0.4996, 0.8334, 0.5717], ["Si", 0.4995, 0.3337, 0.5733], ["Si", 0.666, 0.6671, 0.5721], ["Si", 0.833, 0.0003, 0.5722], ["Si", 0.6668, 0.167, 0.5724], ["Si", 0.8332, 0.5009, 0.5726], ["Si", 0.0005, 0.8342, 0.5726], ["Si", 0.0012, 0.3335, 0.5726], ["C", 0.1667, 0.5, 0.558], ["C", 0.3333, 0.8333, 0.558], ["C", 0.1667, 1.0, 0.558], ["C", 0.3333, 0.3333, 0.558], ["C", 0.5, 0.6667, 0.558], ["C", 0.5, 0.1667, 0.558], ["C", 0.6667, 0.5, 0.558], ["C", 0.8333, 0.8333, 0.558], ["C", 0.6667, 1.0, 0.558], ["C", 0.8333, 0.3333, 0.558], ["C", 0.0, 0.6667, 0.558], ["C", 0.0, 0.1667, 0.558], ["Si", 0.1667, 0.5, 0.5144], ["Si", 0.3333, 0.8333, 0.5144], ["Si", 0.1667, 1.0, 0.5144], ["Si", 0.3333, 0.3333, 0.5144], ["Si", 0.5, 0.6667, 0.5144], ["Si", 0.5, 0.1667, 0.5144], ["Si", 0.6667, 0.5, 0.5144], ["Si", 0.8333, 0.8333, 0.5144], ["Si", 0.6667, 1.0, 0.5144], ["Si", 0.8333, 0.3333, 0.5144], ["Si", 0.0, 0.6667, 0.5144], ["Si", 0.0, 0.1667, 0.5144], ["C", 0.1667, 0.6667, 0.4999], ["C", 0.3333, 0.0, 0.4999], ["C", 0.1667, 0.1667, 0.4999], ["C", 0.3333, 0.5, 0.4999], ["C", 0.5, 0.8333, 0.4999], ["C", 0.5, 0.3333, 0.4999], ["C", 0.6667, 0.6667, 0.4999], ["C", 0.8333, 0.0, 0.4999], ["C", 0.6667, 0.1667, 0.4999], ["C", 0.8333, 0.5, 0.4999], ["C", 0.0, 0.8333, 0.4999], ["C", 0.0, 0.3333, 0.4999], ["Si", 0.1667, 0.6667, 0.4565], ["Si", 0.3333, 0.0, 0.4565], ["Si", 0.1667, 0.1667, 0.4565], ["Si", 0.3333, 0.5, 0.4565], ["Si", 0.5, 0.8333, 0.4565], ["Si", 0.5, 0.3333, 0.4565], ["Si", 0.6667, 0.6667, 0.4565], ["Si", 0.8333, 0.0, 0.4565], ["Si", 0.6667, 0.1667, 0.4565], ["Si", 0.8333, 0.5, 0.4565], ["Si", 0.0, 0.8333, 0.4565], ["Si", 0.0, 0.3333, 0.4565], ["C", 1.0, 0.5, 0.4422], ["C", 0.1667, 0.8333, 0.4422], ["C", 0.0, 0.0, 0.4422], ["C", 0.1667, 0.3333, 0.4422], ["C", 0.3333, 0.6667, 0.4422], ["C", 0.3333, 0.1667, 0.4422], ["C", 0.5, 0.5, 0.4422], ["C", 0.6667, 0.8333, 0.4422], ["C", 0.5, 1.0, 0.4422], ["C", 0.6667, 0.3333, 0.4422], ["C", 0.8333, 0.6667, 0.4422], ["C", 0.8333, 0.1667, 0.4422], ["Si", 1.0, 0.5, 0.3986], ["Si", 0.1667, 0.8333, 0.3986], ["Si", 0.0, 0.0, 0.3986], ["Si", 0.1667, 0.3333, 0.3986], ["Si", 0.3333, 0.6667, 0.3986], ["Si", 0.3333, 0.1667, 0.3986], ["Si", 0.5, 0.5, 0.3986], ["Si", 0.6667, 0.8333, 0.3986], ["Si", 0.5, 1.0, 0.3986], ["Si", 0.6667, 0.3333, 0.3986], ["Si", 0.8333, 0.6667, 0.3986], ["Si", 0.8333, 0.1667, 0.3986], ["C", 0.1667, 0.6667, 0.3841], ["C", 0.3333, 0.0, 0.3841], ["C", 0.1667, 0.1667, 0.3841], ["C", 0.3333, 0.5, 0.3841], ["C", 0.5, 0.8333, 0.3841], ["C", 0.5, 0.3333, 0.3841], ["C", 0.6667, 0.6667, 0.3841], ["C", 0.8333, 0.0, 0.3841], ["C", 0.6667, 0.1667, 0.3841], ["C", 0.8333, 0.5, 0.3841], ["C", 0.0, 0.8333, 0.3841], ["C", 0.0, 0.3333, 0.3841], ["H", 0.1667, 0.6667, 0.3595], ["H", 0.3333, 0.0, 0.3595], ["H", 0.1667, 0.1667, 0.3595], ["H", 0.3333, 0.5, 0.3595], ["H", 0.5, 0.8333, 0.3595], ["H", 0.5, 0.3333, 0.3595], ["H", 0.6667, 0.6667, 0.3595], ["H", 0.8333, 0.0, 0.3595], ["H", 0.6667, 0.1667, 0.3595], ["H", 0.8333, 0.5, 0.3595], ["H", 0.0, 0.8333, 0.3595], ["H", 0.0, 0.3333, 0.3595], ["Si", 0.0027, 0.4979, 0.001], ["Si", 0.165, 0.8287, 0.0028], ["Si", 0.9981, 0.9916, 0.9984], ["Si", 0.1686, 0.3347, 0.0002], ["Si", 0.3321, 0.6662, 0.0018], ["Si", 0.3301, 0.158, 0.9973], ["Si", 0.4974, 0.5003, 1.0], ["Si", 0.6622, 0.8332, 0.0], ["Si", 0.4964, 0.9942, 0.0002], ["Si", 0.6681, 0.3322, 0.9992], ["Si", 0.8335, 0.6633, 0.0011], ["Si", 0.8392, 0.169, 0.9989], ["C", 0.1658, 0.6641, 0.0161], ["C", 0.3326, 0.9981, 0.0148], ["C", 0.1659, 0.164, 0.0121], ["C", 0.3322, 0.4995, 0.0153], ["C", 0.4986, 0.8313, 0.0158], ["C", 0.4972, 0.3296, 0.0125], ["C", 0.6665, 0.6665, 0.0137], ["C", 0.8337, 0.9988, 0.0128], ["C", 0.6672, 0.1631, 0.0128], ["C", 0.8346, 0.4975, 0.0146], ["C", 0.9991, 0.8296, 0.0157], ["C", 0.0016, 0.3319, 0.0151], ["Si", 0.1662, 0.666, 0.0587], ["Si", 0.3334, 0.0003, 0.058], ["Si", 0.1668, 0.1662, 0.0569], ["Si", 0.3329, 0.4998, 0.0582], ["Si", 0.4998, 0.833, 0.0584], ["Si", 0.4988, 0.332, 0.0569], ["Si", 0.6665, 0.6667, 0.0576], ["Si", 0.8334, 0.9999, 0.0571], ["Si", 0.6669, 0.1657, 0.0571], ["Si", 0.8338, 0.4996, 0.0579], ["Si", 0.9997, 0.8327, 0.0584], ["Si", 0.0003, 0.333, 0.0581], ["C", 0.1667, 0.5, 0.0723], ["C", 0.3333, 0.8333, 0.0723], ["C", 0.1667, 1.0, 0.0723], ["C", 0.3333, 0.3333, 0.0723], ["C", 0.5, 0.6667, 0.0723], ["C", 0.5, 0.1667, 0.0723], ["C", 0.6667, 0.5, 0.0723], ["C", 0.8333, 0.8333, 0.0723], ["C", 0.6667, 1.0, 0.0723], ["C", 0.8333, 0.3333, 0.0723], ["C", 0.0, 0.6667, 0.0723], ["C", 0.0, 0.1667, 0.0723], ["Si", 0.1667, 0.5, 0.1158], ["Si", 0.3333, 0.8333, 0.1158], ["Si", 0.1667, 1.0, 0.1158], ["Si", 0.3333, 0.3333, 0.1158], ["Si", 0.5, 0.6667, 0.1158], ["Si", 0.5, 0.1667, 0.1158], ["Si", 0.6667, 0.5, 0.1158], ["Si", 0.8333, 0.8333, 0.1158], ["Si", 0.6667, 1.0, 0.1158], ["Si", 0.8333, 0.3333, 0.1158], ["Si", 0.0, 0.6667, 0.1158], ["Si", 0.0, 0.1667, 0.1158], ["C", 0.1667, 0.6667, 0.1303], ["C", 0.3333, 0.0, 0.1303], ["C", 0.1667, 0.1667, 0.1303], ["C", 0.3333, 0.5, 0.1303], ["C", 0.5, 0.8333, 0.1303], ["C", 0.5, 0.3333, 0.1303], ["C", 0.6667, 0.6667, 0.1303], ["C", 0.8333, 0.0, 0.1303], ["C", 0.6667, 0.1667, 0.1303], ["C", 0.8333, 0.5, 0.1303], ["C", 0.0, 0.8333, 0.1303], ["C", 0.0, 0.3333, 0.1303], ["Si", 0.1667, 0.6667, 0.1737], ["Si", 0.3333, 0.0, 0.1737], ["Si", 0.1667, 0.1667, 0.1737], ["Si", 0.3333, 0.5, 0.1737], ["Si", 0.5, 0.8333, 0.1737], ["Si", 0.5, 0.3333, 0.1737], ["Si", 0.6667, 0.6667, 0.1737], ["Si", 0.8333, 0.0, 0.1737], ["Si", 0.6667, 0.1667, 0.1737], ["Si", 0.8333, 0.5, 0.1737], ["Si", 0.0, 0.8333, 0.1737], ["Si", 0.0, 0.3333, 0.1737], ["C", 1.0, 0.5, 0.1881], ["C", 0.1667, 0.8333, 0.1881], ["C", 0.0, 0.0, 0.1881], ["C", 0.1667, 0.3333, 0.1881], ["C", 0.3333, 0.6667, 0.1881], ["C", 0.3333, 0.1667, 0.1881], ["C", 0.5, 0.5, 0.1881], ["C", 0.6667, 0.8333, 0.1881], ["C", 0.5, 1.0, 0.1881], ["C", 0.6667, 0.3333, 0.1881], ["C", 0.8333, 0.6667, 0.1881], ["C", 0.8333, 0.1667, 0.1881], ["Si", 1.0, 0.5, 0.2316], ["Si", 0.1667, 0.8333, 0.2316], ["Si", 0.0, 0.0, 0.2316], ["Si", 0.1667, 0.3333, 0.2316], ["Si", 0.3333, 0.6667, 0.2316], ["Si", 0.3333, 0.1667, 0.2316], ["Si", 0.5, 0.5, 0.2316], ["Si", 0.6667, 0.8333, 0.2316], ["Si", 0.5, 1.0, 0.2316], ["Si", 0.6667, 0.3333, 0.2316], ["Si", 0.8333, 0.6667, 0.2316], ["Si", 0.8333, 0.1667, 0.2316], ["C", 0.1667, 0.6667, 0.2461], ["C", 0.3333, 0.0, 0.2461], ["C", 0.1667, 0.1667, 0.2461], ["C", 0.3333, 0.5, 0.2461], ["C", 0.5, 0.8333, 0.2461], ["C", 0.5, 0.3333, 0.2461], ["C", 0.6667, 0.6667, 0.2461], ["C", 0.8333, 0.0, 0.2461], ["C", 0.6667, 0.1667, 0.2461], ["C", 0.8333, 0.5, 0.2461], ["C", 0.0, 0.8333, 0.2461], ["C", 0.0, 0.3333, 0.2461], ["H", 0.1667, 0.6667, 0.2707], ["H", 0.3333, 0.0, 0.2707], ["H", 0.1667, 0.1667, 0.2707], ["H", 0.3333, 0.5, 0.2707], ["H", 0.5, 0.8333, 0.2707], ["H", 0.5, 0.3333, 0.2707], ["H", 0.6667, 0.6667, 0.2707], ["H", 0.8333, 0.0, 0.2707], ["H", 0.6667, 0.1667, 0.2707], ["H", 0.8333, 0.5, 0.2707], ["H", 0.0, 0.8333, 0.2707], ["H", 0.0, 0.3333, 0.2707], ["O", 0.9779, 0.3081, 0.9114], ["Be", 0.6107, 0.9312, 0.8905], ["Be", 0.6475, 0.3442, 0.9307], ["O", 0.6109, 0.985, 0.8145], ["O", 0.5922, 0.2126, 0.9097], ["O", 0.1583, 0.6172, 0.7168], ["Be", 0.1088, 0.3334, 0.7804], ["Be", 0.1548, 0.5722, 0.7874], ["O", 0.8685, 0.4698, 0.8248], ["O", 0.1391, 0.0373, 0.8366], ["Be", 0.77, 0.8038, 0.8576], ["O", 0.9268, 0.9024, 0.8701], ["O", 0.0351, 0.5014, 0.9633], ["Be", 0.4302, 0.6119, 0.7527], ["Be", 0.5039, 0.3786, 0.7461], ["Be", 0.2444, 0.5646, 0.8673], ["Be", 0.7445, 0.2141, 0.7461], ["Be", 0.0352, 0.4963, 0.8298], ["Be", 0.7204, 0.5204, 0.882], ["O", 0.1711, 0.8661, 0.7699], ["Be", 0.6571, 0.6386, 0.8255], ["O", 0.7598, 0.7703, 0.919], ["O", 0.803, 0.2753, 0.8665], ["O", 0.7483, 0.0154, 0.9132], ["Be", 0.6702, 0.1781, 0.8849], ["Be", 0.8352, 0.3244, 0.6826], ["O", 0.482, 0.318, 0.781], ["Be", 0.3268, 0.9706, 0.949], ["Be", 0.9065, 0.8363, 0.9024], ["O", 0.5405, 0.5358, 0.7538], ["O", 0.623, 0.8246, 0.8648], ["O", 0.6441, 0.8357, 0.6673], ["O", 0.3152, 0.1186, 0.959], ["O", 0.4826, 0.5103, 0.9631], ["Be", 0.3142, 0.9673, 0.6797], ["O", 0.7472, 0.8164, 0.8207], ["Be", 0.3138, 0.7856, 0.9016], ["Be", 0.8961, 0.0818, 0.6848], ["O", 0.3746, 0.5394, 0.8714], ["Be", 0.3405, 0.2981, 0.7995], ["O", 0.5461, 0.4078, 0.8694], ["Be", 0.4089, 0.9477, 0.7333], ["Be", 0.9234, 0.4102, 0.8845], ["O", 0.3197, 0.9402, 0.9129], ["Be", 0.2651, 0.0088, 0.847], ["Be", 0.7513, 0.3188, 0.838], ["O", 0.5005, 0.2942, 0.7173], ["O", 0.8807, 0.2008, 0.9616], ["Be", 0.0463, 0.3058, 0.8775], ["Be", 0.4503, 0.0736, 0.8936], ["O", 0.5563, 0.0272, 0.8724], ["Be", 0.085, 0.204, 0.7293], ["Be", 0.171, 0.6508, 0.9499], ["O", 0.3465, 0.2925, 0.8347], ["O", 0.1496, 0.0576, 0.9031], ["Be", 0.317, 0.9336, 0.788], ["Be", 0.8544, 0.1602, 0.9268], ["O", 0.327, 0.1247, 0.6687], ["Be", 0.5936, 0.8947, 0.7373], ["Be", 0.0651, 0.7308, 0.7916], ["Be", 0.6401, 0.3109, 0.7023], ["O", 0.8346, 0.8268, 0.7638], ["Be", 0.0322, 0.8723, 0.8436], ["O", 0.9845, 0.4823, 0.6677], ["O", 0.4484, 0.9846, 0.7674], ["Be", 0.1587, 0.9144, 0.7366], ["Be", 0.0221, 0.6039, 0.7358], ["O", 0.5117, 0.5394, 0.669], ["O", 0.813, 0.6924, 0.6667], ["Be", 0.2004, 0.4953, 0.7362], ["O", 0.3462, 0.9483, 0.8236], ["O", 0.4967, 0.546, 0.8173], ["O", 0.3214, 0.735, 0.8659], ["O", 0.7274, 0.5869, 0.7989], ["O", 0.9908, 0.0251, 0.6673], ["O", 0.1783, 0.3544, 0.9616], ["Be", 0.5951, 0.0025, 0.78], ["O", 0.2757, 0.5723, 0.7681], ["Be", 0.7254, 0.6314, 0.9376], ["O", 0.0221, 0.8863, 0.717], ["O", 0.8467, 0.6722, 0.9632], ["O", 0.9344, 0.0634, 0.7182], ["Be", 0.4626, 0.2603, 0.8511], ["O", 0.8808, 0.5254, 0.8915], ["Be", 0.3205, 0.6768, 0.7046], ["O", 0.4729, 0.8011, 0.9118], ["O", 0.1623, 0.6577, 0.9148], ["O", 0.844, 0.1784, 0.6682], ["Be", 0.5651, 0.5071, 0.7888], ["O", 0.6885, 0.3324, 0.6677], ["O", 0.9358, 0.6205, 0.7105], ["O", 0.3486, 0.3285, 0.9195], ["O", 0.0882, 0.333, 0.744], ["O", 0.4645, 0.9634, 0.9628], ["O", 0.3803, 0.1192, 0.8688], ["O", 0.1705, 0.8173, 0.6679], ["Be", 0.6515, 0.882, 0.8293], ["O", 0.1817, 0.2551, 0.7945], ["Be", 0.4927, 0.4053, 0.9023], ["Be", 0.4616, 0.7108, 0.877], ["O", 0.9667, 0.7643, 0.8147], ["Be", 0.601, 0.2776, 0.7926], ["Be", 0.6703, 0.6991, 0.6812], ["Be", 0.3413, 0.1727, 0.7057], ["Be", 0.0184, 0.6536, 0.905], ["Be", 0.5212, 0.0376, 0.8352], ["O", 0.6828, 0.3404, 0.9631], ["Be", 0.8837, 0.7258, 0.7019], ["Be", 0.0646, 0.0341, 0.7006], ["O", 0.459, 0.8504, 0.7144], ["Be", 0.0742, 0.0671, 0.8721], ["O", 0.7431, 0.7456, 0.7138], ["O", 0.649, 0.4889, 0.9184], ["O", 0.5641, 0.7678, 0.7563], ["Be", 0.1674, 0.1977, 0.831], ["O", 0.6334, 0.8405, 0.9626], ["Be", 0.6772, 0.7167, 0.7484], ["Be", 0.4286, 0.4573, 0.8478], ["O", 0.355, 0.6938, 0.6676], ["O", 0.0346, 0.4052, 0.7996], ["Be", 0.2427, 0.788, 0.8422], ["Be", 0.7244, 0.8807, 0.9324], ["Be", 0.0292, 0.3561, 0.948], ["O", 0.6909, 0.0499, 0.7499], ["O", 0.5881, 0.2309, 0.8274], ["Be", 0.0051, 0.8203, 0.9516], ["O", 0.7665, 0.2937, 0.7155], ["Be", 0.4993, 0.8533, 0.6783], ["O", 0.7548, 0.6399, 0.8559], ["O", 0.3498, 0.5502, 0.7163], ["O", 0.2137, 0.3669, 0.6682], ["O", 0.3077, 0.9891, 0.7165], ["Be", 0.1675, 0.9182, 0.8984], ["O", 0.0026, 0.582, 0.7702], ["O", 0.9949, 0.9591, 0.962], ["Be", 0.8389, 0.7799, 0.7957], ["O", 0.7404, 0.301, 0.7756], ["Be", 0.3546, 0.4814, 0.6849], ["O", 0.4735, 0.9807, 0.6659], ["Be", 0.3383, 0.4132, 0.9467], ["Be", 0.8385, 0.6043, 0.8255], ["Be", 0.8852, 0.8953, 0.7325], ["O", 0.1522, 0.666, 0.8167], ["Be", 0.2577, 0.1644, 0.9261], ["O", 0.1603, 0.8186, 0.9643], ["Be", 0.8941, 0.4282, 0.7878], ["Be", 0.0562, 0.6247, 0.689], ["O", 0.327, 0.682, 0.9638], ["O", 0.0146, 0.7928, 0.9157], ["Be", 0.4756, 0.8189, 0.9487], ["O", 0.1997, 0.1681, 0.7168], ["O", 0.0783, 0.2068, 0.8604], ["O", 0.0778, 0.4593, 0.8631], ["O", 0.1493, 0.8454, 0.8635]]}, "definitions": "The barrier for holes is the channel's valence edge less the insulator's, and that for electrons is the insulator's conduction edge less the channel's. By our own rule, the glass's valence edge passes over one filled level for every 20 anions, which in oxides usually puts it 0.2 to 0.7 eV under the highest, and with nitrogen can put it further. Its conduction edge passes over up to as many empty levels that are spread over fewer than ten atoms.", "run_times": ["r²SCAN and HSE06 on the channel's crystal (8 atoms): 8 s on 16 vCPUs (Intel Xeon).", "melt, quench and vibrations of the glass with PET-MAD, 6 runs (152 atoms): 3,662 to 5,825 s each on 4 vCPUs (AMD EPYC).", "r²SCAN relaxation of the glass in the DFT code, 6 runs (152 atoms): 61 to 230 s each on 16 vCPUs (AMD EPYC, Intel Xeon).", "levels of the glass in the DFT code, once with HSE06 and twice with dielectric-dependent PBE0, 6 runs (152 atoms): 126 to 235 s each on 16 vCPUs (AMD EPYC, Intel Xeon).", "melt and quench of the insulator on the channel with PET-MAD, 10 runs (322 atoms): 1,888 to 2,488 s each on 16 vCPUs (AMD EPYC).", "r²SCAN relaxation of the stack in the DFT code, 10 runs (418 atoms): 136 to 324 s each on 16 vCPUs (AMD EPYC)."]}